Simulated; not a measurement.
{"formula": "Sn3TeSe6", "space_group": "P2_1/m", "property": "orbital make-up of the electronic states", "method": {"name": "r²SCAN+rVV10, with Löwdin's projections of the states", "program": "our DFT code", "known_error": "In our tests on 61 crystals, our DFT code and VASP agreed within 0.05 eV on a centre and 1 point on a share nine times in ten, but another choice of orbitals often changes a share by 10 to 60% of itself, and typically moves a centre by 0.1 eV, or by 0.3 for an early metal's d and 0.7 for a metal's p."}, "notes": ["Our DFT code projects the states on free atoms' orbitals, made orthogonal by Löwdin's method, and our own script averages over energy, so counts and shares are approximate.", "A shell's centre is the mean energy of the middle 80% of its filled states, over all its element's atoms, and its marks are the means around their 10% and 90% points. Its count includes its share of the bonds, so a formally empty shell has one too.", "Energies are from the Fermi level, and states are counted down to −17 eV. A shell may have gaps between its marks, so its centre is a mean and needn't be a level. Weight in a distant band can pull a mark far out, and the centre too.", "Densities of states are of both spins, and are converged to about 5%, except beside narrow peaks and in dips. Those at the Fermi level are averaged over about 0.1 eV, so beside a steep edge they take in its tail.", "The rest of the states lies in shells that aren't named, such as most elements' outer s, or in no orbital, as between the atoms.", "These states are calculated without spin–orbit coupling, which would split Se 4p, Sn 5p and Te 5p."], "caution": "The crystal's structure or ground state is in some doubt; see the notes after the results.", "structure": {"cell": {"a": 12.593, "b": 3.944, "c": 12.322, "beta": 112.65}, "sites": [["Sn", "2e", 0.0781, 0.25, 0.2489], ["Sn", "2e", 0.3776, 0.25, 0.0553], ["Sn", "2e", 0.637, 0.25, 0.5864], ["Te", "2e", 0.7684, 0.25, 0.258], ["Se", "2e", 0.0699, 0.25, 0.656], ["Se", "2e", 0.2452, 0.25, 0.4734], ["Se", "2e", 0.4168, 0.25, 0.851], ["Se", "2e", 0.487, 0.25, 0.3611], ["Se", "2e", 0.7945, 0.25, 0.8081], ["Se", "2e", 0.7941, 0.25, 0.0593]], "relaxed_in": "r²SCAN+rVV10", "starting_structure": "a calculated one from the Alexandria database"}, "values": {"filled_shells": {"Sn 5s": {"electrons_per_atom": 1.7, "centre_eV": -6.47, "lower_mark_eV": -10.6, "upper_mark_eV": -1.1}, "Sn 5p": {"electrons_per_atom": 1.9, "centre_eV": null, "lower_mark_eV": null, "upper_mark_eV": -1.7}, "Te 5s": {"electrons_per_atom": 1.9, "centre_eV": -12.25, "lower_mark_eV": -15.3, "upper_mark_eV": -6.0}, "Te 5p": {"electrons_per_atom": 3.3, "centre_eV": null, "lower_mark_eV": null, "upper_mark_eV": -2.2}, "Se 4p": {"electrons_per_atom": 4.4, "centre_eV": -3.03, "lower_mark_eV": -6.3, "upper_mark_eV": -1.2}}, "states_at_the_fermi_level_per_eV_per_atom": 0.009, "mean_states_per_eV_per_atom_in_ranges_from_the_fermi_level": {"−1.5 to 0 eV": 0.38, "−0.3 to 0 eV": 0.12, "0 to 0.3 eV": 0.027, "0 to 1.5 eV": 0.37}, "shares_at_the_fermi_level_percent": {"Se 4p": 60, "Sn 5s": 23, "Sn 5p": 7, "Te 5p": 5, "Te 5s": 1, "the rest": 4}, "states_at_the_fermi_level_per_eV_per_atom_of_its_element": {"Sn 5s": 0.007, "Sn 5p": 0.002, "Te 5s": 0.001, "Te 5p": 0.005, "Se 4p": 0.009}}, "ground_state": {"method": "r²SCAN+rVV10", "program": "our DFT code", "energy_above_hull_meV_per_atom": 119, "magnetic_order": "none"}, "notes_on_the_results": {"notes": ["Part of Sn 5p lies far down, among the s bands, which pull its lower mark down to −13.6 eV, and can pull its centre too, which comes out at −4.87 eV, so neither is given as a value.", "Part of Te 5p lies far down, among the s bands, which pull its lower mark down to −10.0 eV, and can pull its centre too, which comes out at −4.82 eV, so neither is given as a value.", "Within 1.5 eV of the Fermi level the density of states, per eV and atom and averaged over about 0.1 eV, is highest (0.93) at the lower end of that range. Within 1.5 eV of the Fermi level it is lowest (0.007) at +0.05 eV.", "The remaining notes are on the crystal's structure and ground state.", "The ground state's bands, in r²SCAN+rVV10, touch or overlap only slightly, and that functional can close a real gap."]}, "run_times": {"this_property": ["Our DFT code, r²SCAN+rVV10 single point with density of states (20 atoms, 72 k-points, 612-point k-mesh for the density of states): 2.3 min on 16 vCPUs (Intel Xeon)."]}}